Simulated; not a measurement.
{"property": "formation energy and charge levels of a defect in a 2D semiconductor or insulator", "host": "monolayer h-BN (honeycomb)", "formula": "BN", "defect": "Zn on a site of B beside O on a site of N", "symbol": "Zn_B–O_N", "series": ["Atoms on a site of B, beside O on a site of N, in monolayer h-BN, with what is put in changing", "Monolayers with Zn on the site of a cation beside O on the site of an anion, with the host changing"], "method": "Plane-wave PAW DFT in our DFT code, on a free-standing monolayer that repeats only in its plane, with no symmetry and no vibrations. r²SCAN+rVV10 made 72 rough relaxations in a cell of 50 sites at one k-point, from different sites, remade bonds, random moves and net spins, and from the lowest neutral shapes among 120 relaxations in a learned potential. The search had no starts from the learned potential PET-MAD. In 3,051 other cases its starts gave a neutral form over 0.1 eV (4% of a typical gap) below the other first starts' in 1.0%, and such a form of another defect in 2.4%. That test covered only neutral states. r²SCAN+rVV10 relaxed the lowest few at each charge in the main cell of 162 sites at Γ, and HSE06, which has no dispersion here, relaxed the lowest few of those, and each charge's shape at the next. r²SCAN+rVV10 also tried HSE06's lowest. rev-vdW-DF2 relaxed only r²SCAN+rVV10's lowest, or failing that HSE06's. Each of these three functionals has its own lattice, which is held. Forces were brought under 0.025 eV/Å. The charges from −2 to +2 were tried. The screened hybrid is a single point on HSE06's structure. It is r²SCAN with a share of exact exchange that follows the sheet's calculated screening, from 18% at short range to 100% at long range. Spin–orbit coupling is only in the values that name it, which are single points with any moment along the normal. Each listed charge's lowest state in the main cell was tested by our DFT code's search for lower electronic states. A charged cell is corrected to a lone defect by our own form of the dielectric-slab correction (after Komsa and others, Phys. Rev. X 4, 031044), with r²SCAN+rVV10's static polarisabilities and the far atoms' potentials.", "lab_check_and_known_error": "This kind missed its lab check for levels, sites and ionisation energies, and passed it for the type of doping. The levels were measured by tunnelling in Mo and W dichalcogenides on substrates, while these sheets are free, and are themselves uncertain by 0.1 to 0.35 eV. With spin–orbit shifts added, HSE06's one-electron levels missed 21 measured depths by 0.30 eV on average (14% of the gap, against a mark of 10%), mostly by being shallower, and ordered 87% of clearly different pairs rightly. Its charge transition levels missed 12 by 0.29 eV (15%), the screened hybrid's by 0.27 (14%), and both ordered only 55% rightly. HSE06 had the measured type of doping in 24 of 26 cases, and the site, shape or spin in 10 of 14, some of them measured on thicker crystals, and two hosts' ionisation energies missed by 3% on average. Before doubtful measurements were set aside those were 25 of 29, 10 of 15 and, for three hosts, 6%. No formation energy was checked against a measurement. In r²SCAN+rVV10, and mostly in Mo and W dichalcogenides, a cell about twice as large moved formation energies and levels by 0.02 eV on average (under 1% of the mean energy or gap), though a shallow carrier's can move by 0.2. In that functional VASP repeated 49 formation energies to 0.02 eV on average (0.7% of their mean size), and 99 levels to under 0.01 eV (0.3% of the gap). In 59 cases from across this kind, a search with three times the starts found an HSE06 state that was over 0.1 eV lower (4% of a typical gap) at 10 of 195 charges, by up to 0.85 eV, though at none in a Mo or W dichalcogenide.", "definitions": "A defect counts as named while its guests stay near their sites and no other atom leaves its own by most of a bond. Other defects of the same atoms, such as swaps, weren't searched in full. Charge transition levels are thermodynamic, between the lowest shapes and spins found at each charge, and include the weakly screened energy of charging a sheet in vacuum. Of the band gaps, only the screened hybrid's and G₀W₀'s have that energy too, so a level just beyond another method's edge (a negative depth) can be inside a free sheet's gap. The screened hybrid's depths can be a few tenths of an eV too large, as its gap is mostly wider than G₀W₀'s and lacks spin–orbit coupling. A substrate or a dielectric would narrow the gap, and make donors and acceptors shallower. A carrier spreads over the cell if its mean weight on the outer half of the atoms is over 60% of that on all. A charge that is only such a carrier isn't counted, and a method that doesn't hold a charge has no value for its levels. A defect that is positive at mid-gap acts as a donor, and one that is negative as an acceptor, while a neutral one may still be a deep trap. There two charges are given where a level lies within 0.1 eV, and a neutral defect's spread carrier counts as given up. The screening length is 2π times the in-plane polarisability. One-electron levels are Kohn–Sham eigenvalues above that method's valence band, aligned by the far atoms with no charge correction. They're among the ten bands on either side of the last filled one, less those that spread over the cell. Without spin or spin–orbit coupling each holds two electrons. HSE06's solid reservoirs have r²SCAN+rVV10's cells, which are scaled to its own minimum unless they hold layers, chains or molecules. In a limit that is rich in one of the host's elements, the monolayer sets the other's, and no further compound is considered. A method in which the monolayer is unstable against its elements has no such limits. Heights count from the bent sheet, and nearest atoms are in Å from the defect's middle, with z along the normal. Moments are Hirshfeld's. A small v is a vacancy.", "notes": ["The bottom of this sheet's conduction band is a weakly bound state near the vacuum level, so depths from it are less sure.", "Zn_B–O_N(+1) bends or strains the whole cell, so its energy depends on the cell's size.", "Zn_B–O_N(-1) bends or strains the whole cell, so its energy depends on the cell's size.", "At the charge +2, HSE06 didn't hold a further hole at the defect.", "In HSE06 the level to the charge -2 lies well inside the conduction band, and isn't listed."], "host_values": {"lattice_constants_Å": {"HSE06": [2.495], "r²SCAN+rVV10": [2.499], "rev-vdW-DF2": [2.509]}, "bonds_in_HSE06_Å": {"B–N": [1.44]}, "band_gap_eV": {"HSE06": 5.67, "screened hybrid": 7.72, "r²SCAN+rVV10": 5.21, "rev-vdW-DF2": 4.36, "r²SCAN+rVV10 with spin–orbit coupling": 5.21, "G₀W₀ from r²SCAN, on HSE06's structure": 7.34}, "valence_band_from_the_vacuum_eV": {"HSE06": -6.57, "screened hybrid": -7.85, "r²SCAN+rVV10": -6.04, "rev-vdW-DF2": -5.97, "r²SCAN+rVV10 with spin–orbit coupling": -6.04}, "static_screening_length_in_r²SCAN+rVV10_Å": 8.6, "formation_energy_eV_per_formula_unit": {"HSE06": -2.67, "r²SCAN+rVV10": -2.69, "rev-vdW-DF2": -2.55}}, "formation_energy_when_neutral_eV": {"caution": "Some of these results are doubtful; see the notes after them.", "from hcp Zn, O₂ gas, α-B and N₂ gas": {"HSE06": 2.82, "r²SCAN+rVV10": 2.8, "rev-vdW-DF2": 2.67}, "on the two limits": "They are lower bounds, since a guest's own compounds with the host's elements may form first, which can raise them by several eV.", "B-rich, with Zn from hcp Zn and O from O₂ gas": {"HSE06": 0.15, "r²SCAN+rVV10": 0.11, "rev-vdW-DF2": 0.12}, "N-rich, with Zn from hcp Zn and O from O₂ gas": {"HSE06": 0.15, "r²SCAN+rVV10": 0.11, "rev-vdW-DF2": 0.12}, "notes_on_the_results": {"caution": ["The defect bends or strains the whole cell, so its energies depend on the cell's size, and a substrate would change them."]}}, "energy_to_part_it_into_its_two_neutral_defects_eV": {"HSE06": 5.87, "r²SCAN+rVV10": 5.42, "rev-vdW-DF2": 5.27}, "charge_with_the_Fermi_level_at_mid_gap": {"HSE06": "0", "screened hybrid": "0", "r²SCAN+rVV10": "0", "rev-vdW-DF2": "0"}, "charges_stable_within_the_gap": {"HSE06": [0, -1], "screened hybrid": [1, 0, -1]}, "charge_transition_levels": [{"transition": "(+1/0)", "from_the_vacuum_eV": {"HSE06": -6.97, "screened hybrid": -7.17, "r²SCAN+rVV10": -6.52, "r²SCAN+rVV10 with spin–orbit coupling": -6.51}, "above_the_valence_band_eV": {"HSE06": -0.4, "screened hybrid": 0.67, "r²SCAN+rVV10": -0.47, "r²SCAN+rVV10 with spin–orbit coupling": -0.47}, "below_the_conduction_band_eV": {"HSE06": 6.07, "screened hybrid": 7.05, "r²SCAN+rVV10": 5.68, "r²SCAN+rVV10 with spin–orbit coupling": 5.68}}, {"transition": "(0/-1)", "from_the_vacuum_eV": {"HSE06": -1.86, "screened hybrid": -1.94, "r²SCAN+rVV10": -1.96, "rev-vdW-DF2": -2.15, "r²SCAN+rVV10 with spin–orbit coupling": -1.96}, "above_the_valence_band_eV": {"HSE06": 4.71, "screened hybrid": 5.91, "r²SCAN+rVV10": 4.08, "rev-vdW-DF2": 3.82, "r²SCAN+rVV10 with spin–orbit coupling": 4.08}, "below_the_conduction_band_eV": {"HSE06": 0.96, "screened hybrid": 1.81, "r²SCAN+rVV10": 1.12, "rev-vdW-DF2": 0.54, "r²SCAN+rVV10 with spin–orbit coupling": 1.12}}], "agreement_of_the_methods": "HSE06, r²SCAN+rVV10 and rev-vdW-DF2 agree on the sign of the formation energy from the elements, and span 0.15 eV, or 5% of the largest. HSE06, screened hybrid, r²SCAN+rVV10 and rev-vdW-DF2 agree on its charge at mid-gap. From the vacuum, the 3 functionals' (+1/0) levels span 0.65 eV, or 11% of HSE06's gap. From the vacuum, the 4 functionals' (0/-1) levels span 0.29 eV, or 5% of HSE06's gap.", "states": [{"charge": 1, "method": "HSE06", "net_spin_μB": 1, "structure": "One Zn lies 1.09 Å along the normal from a site of B, with 2 N at 1.83 Å and 1 O at 1.95 Å. One O lies 0.35 Å along the normal and 0.23 Å sideways from a site of N, with 2 B at 1.42 Å and 1 Zn at 1.95 Å. The two sites are 1.44 Å apart. The sheet bends by 0.8 Å across the cell. The Zn and the O are 1.96 Å apart.", "largest_moments_μB": ["N 0.28", "N 0.28", "Zn 0.06"], "Bader_charges_e": ["Zn +1.24", "O -1.59"], "one_electron_levels_in_the_gap_eV": {"HSE06": ["3.43: up, empty, 69% on Zn, 16% on N, 8% on B, 7% on O", "5.56: up, empty, 73% on B, 22% on N", "5.60: up, empty, 71% on B, 23% on N", "0.32: down, empty, 79% on N, 14% on B, 6% on Zn", "3.47: down, empty, 68% on Zn, 16% on N, 8% on B, 7% on O", "5.59 (×2): down, empty, 72% on B, 22% on N"], "r²SCAN+rVV10 with spin–orbit coupling": ["0.08: empty", "3.47: empty", "3.51: empty", "5.05 (×2): empty", "5.10 (×2): empty"]}, "charge_correction_eV": 0.91, "nearest_atoms": ["Zn 0.00 -0.58 1.84", "O 0.00 1.13 0.89", "B -1.27 1.70 0.59", "B 1.27 1.70 0.60", "N 1.46 -1.39 1.09", "N -1.46 -1.39 1.09", "N 1.25 3.09 0.35", "N -1.25 3.09 0.34", "N 2.47 0.90 0.58", "N -2.47 0.90 0.57", "B 2.55 -0.56 0.66", "B -2.55 -0.56 0.66", "B 1.29 -2.77 0.71", "B -1.29 -2.77 0.71", "B 0.00 3.81 0.28", "N 0.00 -3.44 0.65"]}, {"charge": 0, "method": "HSE06", "net_spin_μB": 0, "structure": "One Zn lies 0.95 Å along the normal and 0.06 Å sideways from a site of B, with 2 N at 1.81 Å and 1 O at 1.97 Å. One O lies 0.24 Å along the normal and 0.21 Å sideways from a site of N, with 2 B at 1.41 Å and 1 Zn at 1.97 Å. The two sites are 1.44 Å apart. The sheet bends by 1.0 Å across the cell. The Zn and the O are 1.97 Å apart.", "Bader_charges_e": ["Zn +1.18", "O -1.60"], "one_electron_levels_in_the_gap_eV": {"HSE06": ["0.06: filled, 88% on N, 11% on B", "0.23: filled, 81% on N, 14% on B, 5% on Zn", "4.80: empty, 59% on Zn, 20% on N, 13% on B, 8% on O"], "r²SCAN+rVV10 with spin–orbit coupling": ["0.07 (×2): filled", "0.30 (×2): filled", "4.17 (×2): empty"]}, "nearest_atoms": ["Zn 0.00 -0.59 1.83", "O 0.00 1.12 0.86", "B -1.27 1.69 0.62", "B 1.27 1.69 0.63", "N 1.54 -1.38 1.31", "N -1.54 -1.38 1.29", "N 1.26 3.10 0.39", "N -1.25 3.09 0.38", "N 2.48 0.90 0.67", "N -2.48 0.91 0.64", "B 1.33 -2.73 0.91", "B -1.32 -2.73 0.89", "B -2.57 -0.58 0.78", "B 2.58 -0.58 0.80", "B 0.00 3.81 0.31", "N 0.00 -3.41 0.85"]}, {"charge": -1, "method": "HSE06", "net_spin_μB": 1, "structure": "One Zn lies 1.44 Å along the normal from a site of B, with 2 N at 1.95 Å. One O lies 0.13 Å sideways from a site of N, with 2 B at 1.38 Å. The two sites are 1.44 Å apart. The sheet bends by 0.8 Å across the cell. The Zn and the O are 2.32 Å apart.", "largest_moments_μB": ["Zn 0.75"], "Bader_charges_e": ["Zn +0.56", "O -1.64"], "one_electron_levels_in_the_gap_eV": {"HSE06": ["0.18: up, filled, 84% on N, 14% on B", "0.36: up, filled, 79% on N, 14% on B, 7% on Zn", "1.00: up, filled, 80% on N, 14% on B", "1.57: up, filled, 75% on N, 16% on B, 8% on Zn", "3.73: up, filled, 75% on Zn, 15% on N, 8% on B", "0.18: down, filled, 84% on N, 14% on B", "0.44: down, filled, 77% on N, 15% on B, 8% on Zn", "1.04: down, filled, 80% on N, 15% on B", "1.65: down, filled, 75% on N, 16% on B, 9% on Zn"], "r²SCAN+rVV10 with spin–orbit coupling": ["0.01 (×2): filled", "0.20 (×2): filled", "0.46: filled", "0.54: filled", "1.06: filled", "1.09: filled", "1.73: filled", "1.83: filled", "3.35: filled", "4.89: empty"]}, "charge_correction_eV": 0.96, "nearest_atoms": ["Zn 0.00 -0.51 2.13", "O 0.00 1.04 0.40", "B -1.24 1.65 0.35", "B 1.24 1.65 0.36", "N -1.42 -1.31 1.06", "N 1.43 -1.31 1.07", "N 1.25 3.09 0.21", "N -1.25 3.09 0.21", "N 2.47 0.91 0.43", "N -2.47 0.91 0.42", "B -2.51 -0.57 0.60", "B 2.51 -0.57 0.61", "B -1.29 -2.68 0.76", "B 1.29 -2.68 0.76", "B 0.00 3.80 0.16", "N 0.00 -3.41 0.75"]}], "run_times": ["r²SCAN+rVV10 single point in our DFT code (50 atoms): 9 s on 4 vCPUs (AMD EPYC).", "r²SCAN+rVV10 rough relaxations of the search, up to eight in turn, in our DFT code, 14 runs (50 atoms): 75 to 2,000 s each on 4 vCPUs (AMD EPYC 9755).", "relaxations with a learned potential, and not DFT (50 atoms): 16 s on one shared H100.", "r²SCAN+rVV10 single point in our DFT code, 6 runs (162 atoms): 28 to 994 s each on 16 vCPUs (AMD EPYC, AMD EPYC 9755, Intel Xeon Platinum 8488C).", "r²SCAN+rVV10 relaxation in our DFT code, 5 runs (162 atoms): 299 to 800 s each on 16 vCPUs (AMD EPYC 9755, Intel Xeon 6975P-C).", "HSE06 single point in our DFT code (162 atoms): 16 s on one H200.", "HSE06 relaxation in our DFT code, 9 runs (162 atoms): 15 to 76 s each on one H100.", "HSE06 search for a lower electronic state in our DFT code, 4 runs (162 atoms): 31 to 156 s each on one H100.", "r²SCAN+rVV10 search for a lower electronic state in our DFT code, 4 runs (162 atoms): 170 to 4,577 s each on 16 vCPUs (AMD EPYC 9755).", "screened hybrid single point in our DFT code (162 atoms): 33 s on one H200.", "screened hybrid single point with a search for a lower electronic state in our DFT code, 4 runs (162 atoms): 47 to 133 s each on one H100.", "rev-vdW-DF2 single point in our DFT code (162 atoms): 27 s on 16 vCPUs (AMD EPYC).", "rev-vdW-DF2 relaxation with a search for a lower electronic state in our DFT code, 4 runs (162 atoms): 143 to 922 s each on 16 vCPUs (AMD EPYC 9755, Intel Xeon 6975P-C).", "r²SCAN+rVV10 spin–orbit single point in our DFT code (162 atoms): 14 s on one H200.", "r²SCAN+rVV10 spin–orbit single point with a search for a lower electronic state in our DFT code, 4 runs (162 atoms): 23 to 89 s each on one H100."]}